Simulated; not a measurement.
{"formula": "Sr3In9Al2", "space_group": "Immm", "property": "plasma frequency and Fermi velocity", "method": {"name": "r²SCAN", "program": "The DFT code and BoltzTraP2 26.3.1", "known_error": "In our tests on 28 metals, its plasma frequencies missed the measured ones by 13% in the median and were mostly too high, most of all in the magnets Fe and FeSn, at 1.7 and 2.6 times the measured."}, "notes": ["BoltzTraP2 interpolated the bands from 4780 irreducible k-points. The sums over the Fermi surface are at 300 K, without spin–orbit coupling. The plasma frequency is Drude's, unscreened. All electrons are taken to have one mean free path λ, which isn't calculated. Correlations that make electrons heavier are left out."], "values": {"plasma_frequency_eV": 4.66, "rms_fermi_velocity_1e5_m_per_s": 7.67, "resistivity_times_mean_free_path_1e-16_ohm_m2": 18.8, "lowest_plasma_frequency_eV": 4.41, "highest_plasma_frequency_eV": 4.95, "resistivity_times_mean_free_path_along_best_axis_1e-16_ohm_m2": 16.0, "resistivity_times_mean_free_path_along_worst_axis_1e-16_ohm_m2": 20.8}, "structure": {"cell": {"a": 4.855, "b": 11.317, "c": 13.807}, "sites": [["Sr", "2a", 0, 0, 0], ["Sr", "4i", 0, 0, 0.3142], ["In", "2d", 0.5, 0, 0.5], ["In", "8l", 0, 0.2779, 0.1392], ["In", "8l", 0, 0.3718, 0.3436], ["Al", "4h", 0, 0.2045, 0.5]], "relaxed_in": "r²SCAN", "starting_structure": "a calculated one from the Alexandria database"}, "ground_state": {"method": "r²SCAN", "program": "dft", "energy_above_hull_meV_per_atom": 57, "magnetic_order": "none"}, "notes_on_the_results": {"notes": ["The plasma frequency is 4.95 eV along a, 4.60 along c and 4.41 along b, with a root mean square of 4.66. On their own k-mesh, these sums have 0.38 states per eV and atom at the Fermi level.", "The resistivity times λ is 16.0 × 10⁻¹⁶ Ω m² along a, 20.3 along c and 20.8 along b, with a harmonic mean of 18.8."]}, "run_times": {"this_property": ["r²SCAN single point with band energies, 13 runs (14 atoms, 135 k-points): from 13 s (bands at 44 k-points) to 1.9 min (bands at 1,594 k-points) on 16 vCPUs (AMD EPYC), summing to 11 min.", "BoltzTraP2, band interpolation and Boltzmann transport, 5 runs (14 atoms, 6 bands): from 4 s (44 irreducible k-points) to 15 s (1,642 irreducible k-points) on 4 vCPUs (Intel Xeon), summing to 36 s.", "BoltzTraP2, band interpolation and Boltzmann transport (14 atoms, 6 bands, 4,780 irreducible k-points): 98 s on 32 vCPUs (AMD EPYC).", "Together these used 3.9 vCPU-hours."]}}